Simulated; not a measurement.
{"formula": "NbFe2", "space_group": "Fd-3m", "property": "plasma frequency and Fermi velocity", "method": {"name": "r²SCAN", "program": "The DFT code and BoltzTraP2 26.3.1", "known_error": "In our tests on 28 metals, its plasma frequencies missed the measured ones by 13% in the median and were mostly too high, most of all in the magnets Fe and FeSn, at 1.7 and 2.6 times the measured."}, "notes": ["BoltzTraP2 interpolated the bands from 220 irreducible k-points. The sums over the Fermi surface are at 300 K, without spin–orbit coupling. The plasma frequency is Drude's, unscreened. All electrons are taken to have one mean free path λ, which isn't calculated. Correlations that make electrons heavier are left out.", "These are the figures of the magnetic order that is given, and can change much with that order.", "The remaining notes are on the crystal's structure and ground state.", "r²SCAN puts the magnetic metals Cr, Fe and Co too low in energy beside many of their compounds, so one that has been made can seem unstable, most of all where that element is among its competing phases.", "r²SCAN can give a metal moments that are too large, or that the real one lacks, and can choose the wrong order."], "caution": "The crystal's structure or ground state is in some doubt; see the notes after the results.", "structure": {"origin_choice": 2, "cell": {"a": 6.895}, "sites": [["Nb", "8a", 0.125, 0.125, 0.125], ["Fe", "16d", 0.5, 0.5, 0.5]], "relaxed_in": "r²SCAN", "starting_structure": "a calculated one from the Materials Project"}, "values": {"plasma_frequency_eV": 4.19, "rms_fermi_velocity_1e5_m_per_s": 2.91, "resistivity_times_mean_free_path_1e-16_ohm_m2": 8.81, "spin_polarisation_of_current_percent": 19}, "ground_state": {"method": "r²SCAN", "program": "dft", "energy_above_hull_meV_per_atom": 8, "magnetic_order": "ferromagnetic"}, "notes_on_the_results": {"notes": ["The mean plasma frequency is 3.23 eV for the majority spin and 2.67 eV for the minority spin, which add in squares. In these sums the two spins have 0.79 and 0.29 states per eV and atom, with root-mean-square velocities of 2.62 and 3.60 × 10⁵ m/s. With one relaxation time, the current's spin polarisation is 19%, in favour of the majority spin.", "The remaining notes are on the crystal's structure and ground state.", "Another structure of this formula, one from the Materials Project in space group P6_3/mmc, lies 5 meV per atom below the crystal."]}, "run_times": {"this_property": ["r²SCAN single point with band energies, 2 runs (6 atoms, 10×10×10 k-mesh, spin-polarised): 12 s (bands at 45 k-points) and 13 s (bands at 104 k-points) on 4 vCPUs (AMD EPYC).", "r²SCAN single point with band energies, 3 runs (6 atoms, 10×10×10 k-mesh, spin-polarised): from 7 s (bands at 220 k-points) to 15 s (bands at 320 k-points) on 16 vCPUs (AMD EPYC), summing to 36 s.", "BoltzTraP2, band interpolation and Boltzmann transport, 3 runs (6 atoms, 11 bands): from 7 s (45 irreducible k-points) to 9 s (220 irreducible k-points) on 4 vCPUs (AMD EPYC), summing to 24 s.", "Together these used 13 vCPU-minutes."]}}